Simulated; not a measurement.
{"formula": "Hf3Pd4In", "space_group": "P4/mmm", "property": "plasma frequency and Fermi velocity", "method": {"name": "r²SCAN", "program": "The DFT code and BoltzTraP2 26.3.1", "known_error": "In our tests on 28 metals, its plasma frequencies missed the measured ones by 13% in the median and were mostly too high, most of all in the magnets Fe and FeSn, at 1.7 and 2.6 times the measured."}, "notes": ["BoltzTraP2 interpolated the bands from 144 irreducible k-points. The sums over the Fermi surface are at 300 K, without spin–orbit coupling. The plasma frequency is Drude's, unscreened. All electrons are taken to have one mean free path λ, which isn't calculated. Correlations that make electrons heavier are left out."], "structure": {"cell": {"a": 4.708, "c": 6.508}, "sites": [["Hf", "1a", 0, 0, 0], ["Hf", "1b", 0, 0, 0.5], ["Hf", "1c", 0.5, 0.5, 0], ["Pd", "4i", 0, 0.5, 0.2368], ["In", "1d", 0.5, 0.5, 0.5]], "relaxed_in": "r²SCAN", "starting_structure": "a calculated one from the Alexandria database"}, "values": {"plasma_frequency_eV": 4.35, "rms_fermi_velocity_1e5_m_per_s": 4.34, "resistivity_times_mean_free_path_1e-16_ohm_m2": 12.1, "lowest_plasma_frequency_eV": 4.01, "highest_plasma_frequency_eV": 4.96, "resistivity_times_mean_free_path_along_best_axis_1e-16_ohm_m2": 9.3, "resistivity_times_mean_free_path_along_worst_axis_1e-16_ohm_m2": 14.3}, "ground_state": {"method": "r²SCAN", "program": "dft", "energy_above_hull_meV_per_atom": 103, "magnetic_order": "none"}, "notes_on_the_results": {"notes": ["The plasma frequency is 4.01 eV in the ab plane and 4.96 along c, with a root mean square of 4.35. On their own k-mesh, these sums have 0.69 states per eV and atom at the Fermi level.", "The resistivity times λ is 14.3 × 10⁻¹⁶ Ω m² in the ab plane and 9.30 along c, with a harmonic mean of 12.1."]}, "run_times": {"this_property": ["r²SCAN single point with band energies, 2 runs (8 atoms, 294 k-points): 25 s (bands at 60 k-points) and 40 s (bands at 144 k-points) on 4 vCPUs (Intel Xeon).", "r²SCAN single point with band energies (8 atoms, 294 k-points, bands at 320 k-points): 18 s on 16 vCPUs (Intel Xeon).", "BoltzTraP2, band interpolation and Boltzmann transport, 2 runs (8 atoms, 7 bands): 3 s (60 irreducible k-points) and 3 s (144 irreducible k-points) on 4 vCPUs (AMD EPYC).", "Together these used 9.5 vCPU-minutes."]}}